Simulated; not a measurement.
{"formula": "BaCa2Bi2O7", "space_group": "I4/mmm", "property": "orbital make-up of the electronic states", "method": {"name": "r²SCAN, with Löwdin's projections of the states", "program": "our DFT code", "known_error": "In our tests on 61 crystals, our DFT code and VASP agreed within 0.05 eV on a centre and 1 point on a share nine times in ten, but another choice of orbitals often changes a share by 10 to 60% of itself, and typically moves a centre by 0.1 eV, or by 0.3 for an early metal's d and 0.7 for a metal's p."}, "notes": ["Our DFT code projects the states on free atoms' orbitals, made orthogonal by Löwdin's method, and our own script averages over energy, so counts and shares are approximate.", "A shell's centre is the mean energy of the middle 80% of its filled states, over all its element's atoms, and its marks are the means around their 10% and 90% points. Its count includes its share of the bonds, so a formally empty shell has one too.", "What a shell has below the lowest energy that is counted, as in the 2s bands of N, O and F, is left out, so its count can be short.", "Energies are from the Fermi level, and states are counted down to −12 eV, or −17 for Ba 5p and Bi 6s. A shell may have gaps between its marks, so its centre is a mean and needn't be a level. Weight in a distant band can pull a mark far out, and the centre too.", "Densities of states are of both spins, and are converged to about 5%, except beside narrow peaks and in dips. Those at the Fermi level are averaged over about 0.1 eV, so beside a steep edge they take in its tail.", "The rest of the states lies in shells that aren't named, such as most elements' outer s, or in no orbital, as between the atoms. Most metals' empty p shells aren't projected on, so their neighbours' counts and shares take in part of that weight.", "The empty d shells of Ba and Ca are projected on for the shares, and not for the counts.", "The d shells of Ba and Ca are wide enough to take in part of the neighbours' states, so their weight at the Fermi level can be too high.", "These states are calculated without spin–orbit coupling, which would split Ba 5p and Bi 6p."], "caution": "The crystal's structure or ground state is in some doubt; see the notes after the results.", "structure": {"cell": {"a": 4.508, "c": 18.85}, "sites": [["Ba", "2a", 0, 0, 0], ["Ca", "4d", 0, 0.5, 0.25], ["Bi", "4e", 0, 0, 0.3867], ["O", "2b", 0, 0, 0.5], ["O", "4e", 0, 0, 0.2686], ["O", "8g", 0, 0.5, 0.1162]], "relaxed_in": "r²SCAN", "starting_structure": "a calculated one from the Alexandria database"}, "values": {"filled_shells": {"Ba 5p": {"electrons_per_atom": 5.9, "centre_eV": -12.72, "lower_mark_eV": -12.8, "upper_mark_eV": -12.6}, "Bi 6s": {"electrons_per_atom": 1.4, "centre_eV": -9.07, "lower_mark_eV": -11.2, "upper_mark_eV": -1.3}, "Bi 6p": {"electrons_per_atom": 1.2, "centre_eV": -4.86, "lower_mark_eV": -6.1, "upper_mark_eV": -3.0}, "O 2p": {"electrons_per_atom": 5.1, "centre_eV": -3.05, "lower_mark_eV": -5.3, "upper_mark_eV": -1.9}}, "states_at_the_fermi_level_per_eV_per_atom": 0.15, "mean_states_per_eV_per_atom_in_ranges_from_the_fermi_level": {"−1.5 to 0 eV": 0.1, "−0.3 to 0 eV": 0.14, "0 to 0.3 eV": 0.14, "0 to 1.5 eV": 0.1}, "shares_at_the_fermi_level_percent": {"O 2p": 63, "Bi 6s": 25, "Bi 6p": 6, "Ca 3d": 2, "the rest": 5}, "states_at_the_fermi_level_per_eV_per_atom_of_its_element": {"Ba 5d": 0.003, "Ca 3d": 0.014, "Bi 6s": 0.23, "Bi 6p": 0.051, "O 2p": 0.16}}, "ground_state": {"method": "r²SCAN", "program": "our DFT code", "energy_above_hull_meV_per_atom": 102, "magnetic_order": "none"}, "notes_on_the_results": {"notes": ["Within 1.5 eV of the Fermi level the density of states, per eV and atom and averaged over about 0.1 eV, is highest (0.23) at the lower end of that range. Within 1.5 eV of the Fermi level it is lowest (0.031) at the upper end of that range.", "The remaining notes are on the crystal's structure and ground state.", "The crystal's relaxation began in space group Imm2 with 12 atoms in the primitive cell, and ended within 0.03 Å of the higher symmetry of space group I4/mmm.", "By the formula's charges, its Bi has a partly filled s shell, so in the real crystal those ions may split into two valences and open a gap. In our tests BaBiO₃, SrBiO₃ and BiO₂ were metals with one Bi site, but had gaps in lower forms with two."]}, "run_times": {"this_property": ["Our DFT code, r²SCAN single point with density of states, 2 runs (12 atoms, 8×8×8 k-mesh, 15×15×15 k-mesh for the density of states): 75 to 80 s each on 16 vCPUs (AMD EPYC).", "Of these, the runs added for the analysis of the shells (methods run: r²SCAN) used 20 vCPU-minutes.", "Of these, the runs added for the analysis of the Fermi level (methods run: r²SCAN) used 21 vCPU-minutes.", "A calculation may also rest on runs that weren't added for it."]}}